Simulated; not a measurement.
{"material": "amorphous Ta₄₃Si₂₅Zr₁₉Al₁₃ oxide", "family": "amorphous high-κ oxides", "design": {"base": "Ta", "second": "Si", "second_percent": 25, "third": "Al", "third_percent": 13, "fourth": "Zr", "fourth_percent": 19, "nitrogen": 0}, "nominal_atomic_percent": {"Al": 4.13, "O": 68.25, "Si": 7.94, "Ta": 13.65, "Zr": 6.03}, "method": "One cell of this glass, which learned potentials quenched from the melt and DFT then relaxed. One cell's values scatter about the glass's. Springs kept the hot anions from pairing. So fast a quench leaves more disorder than a real glass has, and the composition may really crystallise or unmix. VASP then calculated the cells in r²SCAN+rVV10 at one k-point, without spin. A cell counts as relaxed if no force is over 0.15 eV/Å. A learned potential proposes how the ions follow a strain or a field, and directions in which it slides are pinned. That can leave one cell's modulus a fifth too high. The moduli are Voigt's averages, an upper bound. Neighbours are counted within 1.32 times the cation's usual distance to its three nearest anions, and their means are over the cations. The mean bond length averages each kind of bond's median. The formation energy is from the elements' crystals and molecules, whose runs had their own cutoff and k-meshes, with no correction. The electrons' responses are plain r²SCAN's. The spectrum is of independent electrons on a finer mesh, with the empty bands raised by HSE06's shift. Tauc's line is fitted where α is 30,000 to 200,000 per cm, and no gap is given where it ends well below the cells' lowest transitions. The index is at 633 nm, from ε∞ in a finite field, with that spectrum's dispersion.", "check_against_measurements": {"summary": "Against measurements on dense films and bulk glasses of oxides and oxynitrides, this method's mean error, and its root-mean-square error in a change, were: density 1% low and 5% (45 cases); Young's modulus 18% low and 21% (29 cases); index 1% high and 3% (34 cases); dielectric constant κ 3% low and 37% (76 cases); Tauc gap 13% low and 23% (31 cases, and 1 with no value). Over amorphous materials of all sorts, they were 1% high and 2% for 50 bond lengths, and 1% high and 13% for 53 coordination numbers. No formation energy or thermal conductivity was compared.", "properties": {"density": {"bar": "met", "least_change_taken_as_resolved": "12%"}, "Young's modulus": {"bar": "missed, with an error in a change of 21% (23% among films), against a bar of 11% and 64% for predicting no change", "least_change_taken_as_resolved": "26%"}, "refractive index": {"bar": "missed, with an error in a change of 4.1% among films, against a bar of 3.5% and 19% for predicting no change", "least_change_taken_as_resolved": "7%"}, "dielectric constant κ": {"bar": "missed, with an error in a change of 37% (45% among films), against a bar of 15% and 90% for predicting no change", "least_change_taken_as_resolved": "57%"}, "Tauc gap": {"bar": "missed, with an error in a change of 23%, against a bar of 9% and 39% for predicting no change", "least_change_taken_as_resolved": "26%"}, "mean bond length": {"bar": "missed, with an error in a change of 2.7% among films, against a bar of 2% and 22% for predicting no change", "least_change_taken_as_resolved": "4%"}, "mean coordination number": {"bar": "missed, with an error in a change of 13% (15% among films), against a bar of 10% and 69% for predicting no change", "least_change_taken_as_resolved": "17%"}}}, "atoms_in_the_cell": {"Al": 4, "O": 69, "Si": 8, "Ta": 14, "Zr": 6}, "density_g_per_cm3": 5.513, "youngs_modulus_gpa": 82.965, "mean_coordination": 5.281, "mean_bond_length_angstrom": 1.924, "formation_energy_ev_per_atom": -3.12, "static_dielectric_constant": 12.268, "refractive_index": 1.908, "tauc_gap_ev": 5.068, "bulk_modulus_gpa": 71.345, "shear_modulus_gpa": 31.758, "electronic_dielectric_constant": 3.528, "hse06_gap_between_levels_at_gamma_ev": 4.805, "failures": [], "structure_from_the_learned_potential": {"cubic_cell_side_angstrom": 11.163, "positions_angstrom": {"Al": [[9.757, 7.139, 0.667], [0.392, 9.982, 7.972], [3.075, 10.786, 1.965], [1.883, 9.346, 10.419]], "O": [[10.437, 5.556, 7.811], [9.087, 1.82, 9.929], [3.29, 6.482, 1.676], [5.107, 1.04, 5.367], [3.678, 7.346, 7.81], [2.59, 1.652, 5.885], [7.786, 3.308, 0.731], [3.11, 2.09, 9.344], [4.591, 3.094, 7.103], [5.499, 9.683, 4.719], [7.17, 9.253, 0.225], [4.752, 0.468, 9.818], [9.632, 0.308, 1.07], [10.604, 10.971, 9.078], [2.818, 7.893, 10.649], [6.844, 7.52, 3.553], [5.294, 8.328, 1.465], [2.678, 8.783, 5.446], [1.033, 3.67, 6.497], [7.803, 4.057, 3.713], [3.738, 4.921, 5.233], [2.007, 10.851, 9.394], [2.711, 1.344, 0.439], [9.525, 5.93, 3.252], [5.436, 7.379, 5.999], [7.51, 0.183, 5.052], [10.443, 7.092, 5.368], [4.869, 5.91, 10.348], [6.893, 0.458, 10.892], [3.33, 10.268, 0.114], [6.997, 6.714, 9.149], [7.185, 1.476, 2.266], [2.875, 9.071, 2.324], [10.373, 9.112, 7.057], [7.386, 9.987, 2.906], [1.196, 11.024, 6.727], [0.561, 9.521, 0.446], [9.895, 4.422, 5.335], [0.016, 1.564, 4.653], [4.336, 7.452, 3.792], [0.411, 2.382, 9.435], [10.302, 3.374, 3.002], [0.059, 6.602, 1.489], [1.574, 6.588, 6.905], [9.785, 10.777, 3.561], [5.872, 3.468, 9.722], [1.127, 0.266, 2.37], [9.835, 7.313, 10.094], [0.465, 2.571, 1.012], [6.88, 9.465, 7.411], [3.54, 0.172, 3.626], [1.282, 5.975, 4.39], [5.168, 8.999, 9.666], [0.273, 8.762, 3.249], [7.968, 6.608, 0.872], [9.338, 8.586, 1.681], [1.971, 5.926, 9.36], [8.489, 7.246, 7.108], [2.432, 4.326, 0.115], [2.179, 2.928, 3.482], [10.263, 1.731, 7.399], [8.602, 8.945, 5.065], [4.968, 11.039, 1.645], [6.434, 1.186, 7.877], [4.43, 10.447, 7.116], [1.311, 8.562, 8.736], [5.194, 2.655, 3.405], [8.497, 4.799, 9.696], [5.848, 4.736, 1.444]], "Si": [[8.417, 10.28, 4.18], [9.384, 4.425, 3.809], [3.887, 7.868, 2.243], [10.33, 1.369, 8.998], [5.693, 8.067, 4.546], [2.118, 7.174, 8.363], [3.151, 0.49, 10.196], [9.48, 8.158, 6.183]], "Ta": [[0.667, 2.169, 2.899], [1.674, 2.746, 10.782], [6.175, 11.01, 6.601], [10.812, 10.125, 1.961], [8.958, 6.347, 8.793], [6.656, 3.387, 2.409], [0.024, 6.929, 3.362], [0.68, 1.735, 6.326], [8.263, 1.411, 0.425], [0.172, 5.328, 6.21], [5.524, 10.175, 11.092], [5.019, 2.263, 8.664], [7.347, 8.236, 1.802], [3.164, 6.112, 10.954]], "Zr": [[5.756, 7.955, 8.119], [6.743, 5.09, 10.735], [3.145, 10.681, 5.578], [3.878, 2.988, 5.062], [5.735, 0.374, 3.475], [3.295, 6.859, 5.673]]}}, "structure_relaxed_by_dft": {"cubic_cell_side_angstrom": 11.081, "positions_angstrom": {"Al": [[9.744, 7.037, 0.689], [0.266, 9.878, 7.875], [3.039, 10.888, 1.905], [1.855, 9.263, 10.239]], "O": [[10.382, 5.491, 7.809], [9.002, 1.855, 9.89], [3.119, 6.675, 1.541], [5.153, 1.13, 5.306], [3.706, 7.253, 7.753], [2.54, 1.593, 5.862], [7.7, 3.339, 0.76], [3.124, 2.072, 9.344], [4.538, 3.044, 7.058], [5.411, 9.637, 4.643], [7.17, 9.114, 0.163], [4.767, 0.442, 9.731], [9.6, 0.302, 1.09], [10.493, 10.889, 9.043], [2.764, 7.737, 10.134], [6.753, 7.445, 3.484], [5.244, 8.349, 1.418], [2.624, 8.697, 5.409], [1.084, 3.625, 6.501], [7.685, 4.1, 3.793], [3.753, 4.865, 5.198], [1.993, 10.791, 9.269], [2.677, 1.212, 0.479], [9.433, 5.953, 3.267], [5.402, 7.308, 5.914], [7.483, 0.156, 5.003], [10.399, 7.032, 5.387], [4.817, 5.813, 10.262], [6.876, 0.425, 10.882], [3.344, 10.081, 0.024], [6.972, 6.638, 9.17], [7.181, 1.523, 2.309], [2.863, 9.19, 2.345], [10.08, 9.065, 7.041], [7.348, 9.917, 2.83], [1.091, 10.9, 6.634], [0.615, 9.416, 0.427], [9.88, 4.383, 5.311], [11.001, 1.588, 4.634], [4.25, 7.415, 3.718], [0.42, 2.364, 9.351], [10.121, 3.39, 2.924], [0.115, 6.476, 1.51], [1.607, 6.518, 6.957], [9.758, 10.659, 3.554], [5.892, 3.438, 9.657], [1.098, 0.298, 2.388], [9.828, 7.288, 10.046], [0.43, 2.508, 0.976], [6.816, 9.37, 7.272], [3.513, 0.32, 3.597], [1.338, 5.93, 4.42], [5.197, 8.922, 9.521], [0.35, 8.686, 3.246], [7.977, 6.519, 0.886], [9.323, 8.494, 1.689], [1.961, 5.697, 9.285], [8.327, 7.093, 7.038], [2.505, 4.205, 0.271], [2.086, 2.955, 3.469], [10.123, 1.734, 7.358], [8.492, 8.784, 4.946], [4.917, 11.036, 1.583], [6.471, 1.188, 7.831], [4.367, 10.478, 7.034], [1.193, 8.501, 8.596], [5.099, 2.66, 3.305], [8.519, 4.752, 9.687], [5.791, 4.815, 1.472]], "Si": [[8.364, 10.17, 4.124], [9.276, 4.442, 3.825], [3.824, 7.957, 2.215], [10.225, 1.373, 8.953], [5.613, 8.016, 4.475], [2.179, 7.139, 8.481], [3.164, 0.431, 10.096], [9.315, 8.038, 6.129]], "Ta": [[0.575, 2.183, 2.899], [1.683, 2.682, 10.712], [6.146, 10.961, 6.532], [10.777, 10.028, 1.945], [8.923, 6.299, 8.774], [6.591, 3.443, 2.429], [0.069, 6.867, 3.383], [0.633, 1.717, 6.3], [8.22, 1.422, 0.483], [0.237, 5.294, 6.229], [5.508, 10.045, 10.996], [5.029, 2.229, 8.606], [7.333, 8.155, 1.771], [3.119, 5.959, 10.862]], "Zr": [[5.775, 7.819, 8.008], [6.727, 5.042, 10.685], [3.071, 10.589, 5.5], [3.83, 2.933, 5.014], [5.697, 0.423, 3.414], [3.246, 6.779, 5.664]]}}, "run_times": ["melt and quench on the learned potential PET-MAD-S 1.6 (with VASP's single points, to correct its pressure), 6 runs (100 to 101 atoms): 5,637 to 5,931 s each on 4 vCPUs (AMD EPYC).", "r²SCAN+rVV10 relaxation in VASP, 6 runs (100 to 101 atoms): 244 to 1,540 s each on 16 vCPUs (Intel Xeon).", "r²SCAN response to a field in VASP, 4 runs (100 to 101 atoms): 939 to 2,658 s each on 16 vCPUs (AMD EPYC, Intel Xeon).", "r²SCAN+rVV10 force constants in VASP, 4 runs (100 to 101 atoms): 423 to 735 s each on 16 vCPUs (AMD EPYC, Intel Xeon).", "r²SCAN+rVV10 elastic constants in VASP, 6 runs (100 to 101 atoms): 638 to 1,479 s each on 16 vCPUs (AMD EPYC, Intel Xeon).", "HSE06 levels in VASP, 4 runs (100 to 101 atoms): 164 to 193 s each on 16 vCPUs (AMD EPYC, Intel Xeon).", "r²SCAN optical spectrum in VASP, 4 runs (100 to 101 atoms): 430 to 681 s each on 16 vCPUs (AMD EPYC, Intel Xeon)."]}